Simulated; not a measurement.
{"title": "Electromigration: the electrons' wind on dissolved Mg as it jumps into a vacancy of Cu", "method": "Plane-wave PAW DFT, at 570 eV with a Fermi–Dirac smearing of 0.1 eV and no spin–orbit coupling, in a cell of 64 sites at the cold lattice. r²SCAN relaxed this named jump's ends, from shaken starts, and its path, by a nudged elastic band of five images, and searched its start and top for lower electronic states. Other routes through the crystal weren't searched here. On a spline through that band, and with no further relaxation, 7 images (half of them by symmetry) gave self-consistent Hamiltonians on 5×5×5 k-points, which the program projected on s, p and d orbitals on 2×2×2. The highest energy is that of a parabola through the top three. The wind is from our own script, and not from that program. It sets each Hamiltonian into the infinite crystal, solves for the scattered waves at the Fermi level (broadened by 0.06 eV) to all orders, fills them as a current would with one relaxation time for all, and sums their work on the atom and its yielding neighbours. Between images it interpolates the Hamiltonians by a cubic, and takes more points of that wherever the force peaks. PBEsol, RPBE and LAK take the same path, scaled to each one's own volume of the crystal, and start from the same spin state. This is a jump in the bulk, whereas atoms in a thin line mostly move along its boundaries and faces. LAK's energies aren't given.", "our tests": "From cells of 64 sites to ones of 108 or 125, r²SCAN's K changed by 1 to 11% for the own atoms of Al, Cu and Mo, by 9 µΩ·cm (over half of a value near zero) for Rh's, and by 40% for Ni in NiAl. From about 100 sites to twice as many, it changed by 7% for that jump and by 4% for one of Al in CuAl2. Twice as many images changed it by 2% or less for Mn in Cu and Nb in Al3Nb, by 3 and 12 µΩ·cm (17% and nearly all, of values near zero) for Ir in IrAl and Rh in RhSi, and by 6 to 48% for Co in Cu, Rh, Ir, W and Co2Si, whose electronic state seems to switch on the way. A band of 11 images changed it by at most 5% in five crooked jumps, and twice the broadening raised Mo's by 11%. On unrelaxed jumps in PBEsol, a rough second route through the program's own linear response gave the force at the top within about 15% in Cu and Al and 35% in Mo. The single relaxation time is untested, and matters most where electrons and holes nearly cancel.", "lab check": "This method missed its lab check. Against 14 firmly measured effective charges times resistivities, nearly all in noble or simple metals, the main method had the wrong sign in 1 (sodium, whose cold cell distorted), and erred by a factor of 1.7 on average, with a wrong sign counted as tenfold. Against 14 less certain ones it had the wrong sign in 4, and the factor was 3.3. In transition metals its sign was wrong in 3 of 4. Most measurements include the direct force, and laboratories differ severalfold. We found none for Ru, Mo, Rh, Ir, W or a compound.", "host": {"formula": "Cu", "structure": "fcc", "space group": "Fm-3m (225)", "a, b and c in r²SCAN, Å": [3.576, 3.576, 3.576]}, "jump": {"sites": "from the Cu site to another", "length, Å": 2.53, "in units of a, b and c": [0.0, 0.5, 0.5]}, "result": {"about": "K is the current's work over the whole jump, divided by the jump's length, the charge e and the current density. It's negative where the atom is pushed along the electrons' flow, towards the anode, and K over the metal's resistivity is the wind's part of this jump's effective charge Z*. The field's direct force isn't in it. An element's measured Z* combines all the jumps that carry it through the crystal, and a solute's also has the flow of vacancies around it.", "the wind's coefficient K, in µΩ·cm, for a current along the jump": {"r²SCAN": -9, "PBEsol": -5, "RPBE": -8, "LAK": -18}, "K with the Fermi level 0.05 eV lower and higher, in r²SCAN": [-8, -10], "direction": "The direction is uncertain, as a value lies within 20 µΩ·cm of zero or changes sign with the Fermi level.", "the size of its mean force at 10 MA/cm², in r²SCAN, eV/µm": 0.009, "the highest energy over the start, with no current, eV": {"r²SCAN": 0.31, "PBEsol": 0.29, "RPBE": 0.28}, "rates": {"about": "The common logarithm of (kT/h) exp(−E/kT), per second, for this jump once the vacancy is there, with the highest energy as E. The prefactor is assumed, so it may be a power of ten or two off. In our tests, larger cells changed such barriers by up to 7%, or by up to about 2.5 powers of ten at 105 °C.", "105 °C": {"r²SCAN": 8.8, "PBEsol": 9.0, "RPBE": 9.2}, "400 °C": {"r²SCAN": 10.8, "PBEsol": 11.0, "RPBE": 11.1}}}, "along the path, in r²SCAN": {"the atom's progress along the jump at each image, Å": [0.24, 0.54, 0.9, 1.26, 1.63, 1.99, 2.29], "energy at each image, eV": [0.0, 0.07, 0.23, 0.31, 0.23, 0.07, 0.0], "K in each stretch between images, µΩ·cm": [-6, -10, -16, -16, -10, -6], "its nearest atoms in r²SCAN, Å": {"at the start": ["4 Cu at 2.53", "2 Cu at 2.57", "4 Cu at 2.66", "1 Cu at 2.75"], "at the top": ["4 Cu at 2.42", "4 Cu at 2.77"]}, "the whole defect's resistivity, µΩ·cm per at.%": {"by our script, with Ziman's formula, along the jump": {"at the start": 1.88, "at the middle image": 2.26}, "at the start, as a mean over directions": {"by that formula": 2.16, "by the program's own solver, in r²SCAN": 2.1}}}, "series": ["The electrons' wind on dissolved Mg in conductors for wiring", "The electrons' wind on atoms that jump 2.53 Å into a vacancy of Cu"], "structures, in r²SCAN": {"crystal": {"primitive vectors, Å": [[0.0, 1.7879, 1.7879], [1.7879, 0.0, 1.7879], [1.7879, 1.7879, 0.0]], "atoms, Å": ["Cu 0 0 0"], "supercell, in primitive vectors": [[4, 0, 0], [0, 4, 0], [0, 0, 4]]}, "the jump's two sites, Å": [[0.0, 0.0, 0.0], [0.0, 1.7879, 1.7879]], "the atom and its nearest at the start, from its first site": ["Mg 0 0.167 0.167", "Cu 1.886 1.838 -0.008", "Cu 1.885 -0.009 1.838", "Cu -1.886 1.837 -0.008", "Cu -1.886 -0.01 1.838", "Cu 0 1.821 -1.798", "Cu -0.001 -1.797 1.823", "Cu 1.795 0.016 -1.785", "Cu -1.797 -1.786 0.015", "Cu -1.796 0.015 -1.786", "Cu 1.795 -1.786 0.015", "Cu 0 -1.777 -1.777", "Cu 0 3.513 0.024", "Cu 0 0.024 3.514", "Cu -3.59 -0.003 -0.004", "Cu 3.59 -0.004 -0.003", "Cu 0 -3.564 0.007", "Cu 0 0.007 -3.565"], "the atom and its nearest at the top, from its first site": ["Mg 0 0.894 0.894", "Cu 2.006 -0.066 1.855", "Cu -2.006 -0.068 1.855", "Cu -2.006 1.854 -0.067", "Cu 2.006 1.856 -0.067", "Cu -0.001 -1.732 1.791", "Cu 0.001 3.519 -0.003", "Cu -0.001 1.79 -1.732", "Cu 0.001 -0.002 3.52", "Cu -1.753 1.761 3.517", "Cu 1.753 0.027 -1.729", "Cu -1.753 3.519 1.761", "Cu -1.755 -1.73 0.026", "Cu -1.755 0.026 -1.73", "Cu 1.755 3.518 1.762", "Cu 1.755 1.762 3.518", "Cu 1.754 -1.731 0.026", "Cu 0 3.539 3.54", "Cu 0 -1.751 -1.752"]}, "run_times": ["r²SCAN relaxation of the perfect crystal (1 atoms): 4 s on 8 vCPUs (AMD EPYC).", "r²SCAN relaxations and nudged elastic band in the DFT code (63 atoms): 1,534 s on 16 vCPUs (AMD EPYC).", "r²SCAN single points along a jump, with their models in local orbitals, in the DFT code (63 atoms): 741 s on 16 vCPUs (Intel Xeon 6975P-C).", "PBEsol stresses of the perfect crystal, for its volume, in the DFT code (1 atoms): 5 s on 8 vCPUs (AMD EPYC).", "PBEsol single points along a jump, with their models in local orbitals, in the DFT code (63 atoms): 367 s on 16 vCPUs (AMD EPYC).", "RPBE stresses of the perfect crystal, for its volume, in the DFT code (1 atoms): 6 s on 8 vCPUs (AMD EPYC).", "RPBE single points along a jump, with their models in local orbitals, in the DFT code (63 atoms): 346 s on 16 vCPUs (AMD EPYC).", "LAK stresses of the perfect crystal, for its volume, in the DFT code (1 atoms): 6 s on 8 vCPUs (AMD EPYC).", "LAK single points along a jump, with their models in local orbitals, in the DFT code (63 atoms): 601 s on 16 vCPUs (AMD EPYC).", "r²SCAN residual resistivity in the DFT code (63 atoms): 122 s on 16 vCPUs (AMD EPYC)."]}